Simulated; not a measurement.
{"pair": "Ne–Xe", "atomic_numbers": [10, 54], "series": ["Short-range repulsion between Ne and another atom", "Short-range repulsion between Xe and another atom"], "about": "The energy of two neutral atoms as they're pushed together, over that of the separate atoms in the same method. It sets how an ion scatters and slows in plasma etching, sputtering and implantation. Each value is that of the lowest electronic state found with the nuclei at rest. A real collision can be too fast to stay in that state, and can eject electrons, and in a solid the neighbours change the last few eV.", "method": "All-electron calculations in PySCF, spin-unrestricted, with scalar relativity (spin-free X2C), Gaussian nuclei, density fitting and no spin–orbit coupling. The basis is Dyall's uncontracted all-electron triple-zeta one, to which we added even-tempered diffuse functions, and d and f functions in its gaps. It has no counterpoise correction. Of the functionals, r²SCAN is the main one, and only ωB97M-V has a term for dispersion.", "search": "At each distance r²SCAN searched the spins and the numbers of filled σ, π, δ and φ orbitals, in the like double-zeta basis, with real orbitals and the symmetry C2v. It moved one electron at a time, tried the neighbouring distances' configurations and orbitals, and tried opposite spins on the two atoms. The other methods ranked up to twelve of its configurations within 2 eV of its lowest, in that basis. Its own lowest few and each of theirs were then run in the triple-zeta basis, where each method gives its lowest. They all start from r²SCAN's orbitals, so they can miss a state that it puts higher or lacks, as where Hartree–Fock would part the two spins further, or slide into another of the same symmetry. No solution's stability was tested, so one may be a saddle point, and too high. For each free atom, up to eight within 2 eV were run in every method. A d-block atom was also run from every high-spin filling of its s and d orbitals, and of their hybrids. Under about 100 eV, Hartree–Fock then made a like search of its own for the pair, and gives the lower of its two results. MP2 and CCSD(T) weren't run on that search's states.", "correlated_methods": "CCSD(T) is unrestricted MP2 in the triple-zeta basis, plus the difference between CCSD(T) and MP2 in the double-zeta one, without its highest empty orbitals. For the pair it's the lowest over the configurations that are lowest in r²SCAN, ωB97M-V or MP2. A run with an amplitude over 0.6 has broken down, and isn't counted, for the pair or for an atom. CCSD(T) also needs the same Hartree–Fock determinant in both bases. So under 100 eV it isn't given where a jump in the difference between their MP2 correlation energies suggests otherwise, as at about 0.2% of points. MP2 and CCSD(T) correlate the outer 34 of the 64 electrons, and are given only at distances where a gap still lies between those and the rest. In MP2 tests of four heavy pairs that freeze shallow shells, that raised the repulsion by up to 4% at 20 to 110 eV, and by up to 16% at a few eV.", "formulas": "ZBL, Kr–C and Molière aren't calculations of this pair. They're the general screened Coulomb formulas that simulators of sputtering and implantation use, with the last two on Firsov's screening length, as in SDTrimSP's manual (Mutzke et al., report IPP 2019-02).", "numerical_checks": "A sample of 89 pairs was searched again, about twice as widely. Atoms with open d shells are the hardest to search, and there is one such atom in 39 of those pairs, and two in 14. Of the sample's 1845 distances, the second search was over 0.05 eV lower at 5 (at worst by 0.08 eV, for Mg–La at 2.2 Å, or 4% of its energy of 2.11 eV), and the first at 4 (at worst by 0.12 eV, for Br–Zr at 2 Å, or 7.1% of its energy of -1.67 eV). At 24 test geometries of 12 pairs, a much finer grid, exact integrals on the same density, and dropping fewer nearly dependent functions each moved r²SCAN's repulsion by at most 0.004 eV, and at most 0.7%.", "lab_check": "Pairs of noble gases missed our check against 26 curves of 14 pairs, which were fitted to the scattering of fast beams between 1954 and 1974, and mostly come from one review (Leonas, Sov. Phys. Usp. 15, 266 (1973)). At the middles of those curves, from 0.4 to 78 eV, r²SCAN's closest approach is off by a mean 5.4% (the mark was 5%, the signed mean is +3.7% and the worst 13%), CCSD(T)'s by 5.4% and the ZBL formula's by 9.7%. In its changes between pairs, of a mean 0.61 Å, r²SCAN is off by 21% (the mark was a third), with the right sign in 219 of the 222 over 0.1 Å.", "doubts": ["Some of these results are doubtful; see the notes after them."], "free_atoms_in_r²SCAN": {"Ne": {"spin": 0, "highest_filled_level_eV": -13.97}, "Xe": {"spin": 0, "highest_filled_level_eV": -8.59}}, "energies_eV": [{"distance_Å": 0.2, "r²SCAN": 9625.6, "LDA": 9608.0, "PBE0": 9622.8, "ωB97M-V": 9626.7, "Hartree–Fock": 9638.5, "MP2": 9632.2, "CCSD(T)": 9633.3, "ZBL": 9732.9, "Kr–C": 9455.8, "Molière": 9191.0}, {"distance_Å": 0.25, "r²SCAN": 5933.8, "LDA": 5919.0, "PBE0": 5931.8, "ωB97M-V": 5935.0, "Hartree–Fock": 5945.8, "MP2": 5938.8, "CCSD(T)": 5940.0, "ZBL": 6012.0, "Kr–C": 5877.7, "Molière": 5841.9}, {"distance_Å": 0.3, "r²SCAN": 3939.9, "LDA": 3926.7, "PBE0": 3938.2, "ωB97M-V": 3941.2, "Hartree–Fock": 3950.7, "MP2": 3944.2, "CCSD(T)": 3945.1, "ZBL": 3929.9, "Kr–C": 3866.4, "Molière": 3965.9}, {"distance_Å": 0.35, "r²SCAN": 2752.0, "LDA": 2740.3, "PBE0": 2750.8, "ωB97M-V": 2753.7, "Hartree–Fock": 2763.4, "MP2": 2756.7, "CCSD(T)": 2757.7, "ZBL": 2679.0, "Kr–C": 2647.6, "Molière": 2818.4}, {"distance_Å": 0.4, "r²SCAN": 1963.2, "LDA": 1953.4, "PBE0": 1962.0, "ωB97M-V": 1964.7, "Hartree–Fock": 1971.7, "MP2": 1967.2, "CCSD(T)": 1967.5, "ZBL": 1887.2, "Kr–C": 1869.1, "Molière": 2069.0}, {"distance_Å": 0.45, "r²SCAN": 1420.8, "LDA": 1412.3, "PBE0": 1419.8, "ωB97M-V": 1422.2, "Hartree–Fock": 1427.9, "MP2": 1424.4, "CCSD(T)": 1424.6, "ZBL": 1365.1, "Kr–C": 1352.1, "Molière": 1555.2}, {"distance_Å": 0.5, "r²SCAN": 1050.1, "LDA": 1042.9, "PBE0": 1049.2, "ωB97M-V": 1051.2, "Hartree–Fock": 1056.0, "MP2": 1052.8, "CCSD(T)": 1052.9, "ZBL": 1009.1, "Kr–C": 998.1, "Molière": 1189.6}, {"distance_Å": 0.6, "r²SCAN": 613.1, "LDA": 606.7, "PBE0": 612.1, "ωB97M-V": 613.6, "Hartree–Fock": 618.3, "MP2": 614.7, "CCSD(T)": 614.8, "ZBL": 580.5, "Kr–C": 571.0, "Molière": 722.3}, {"distance_Å": 0.7, "r²SCAN": 383.5, "LDA": 378.4, "PBE0": 382.8, "ωB97M-V": 383.9, "Hartree–Fock": 388.2, "MP2": 384.6, "CCSD(T)": 384.9, "ZBL": 351.8, "Kr–C": 343.9, "Molière": 453.6}, {"distance_Å": 0.8, "r²SCAN": 241.4, "LDA": 237.4, "PBE0": 241.0, "ωB97M-V": 241.9, "Hartree–Fock": 246.0, "MP2": 242.2, "CCSD(T)": 242.7, "ZBL": 221.5, "Kr–C": 215.2, "Molière": 291.5}, {"distance_Å": 0.9, "r²SCAN": 151.0, "LDA": 147.9, "PBE0": 150.6, "ωB97M-V": 151.3, "Hartree–Fock": 153.9, "MP2": 151.4, "CCSD(T)": 151.6, "ZBL": 143.7, "Kr–C": 138.8, "Molière": 190.5}, {"distance_Å": 1.0, "r²SCAN": 95.72, "LDA": 93.38, "PBE0": 95.45, "ωB97M-V": 95.92, "Hartree–Fock": 97.65, "MP2": 95.91, "CCSD(T)": 96.04, "ZBL": 95.54, "Kr–C": 91.56, "Molière": 126.0}, {"distance_Å": 1.1, "r²SCAN": 62.46, "LDA": 60.58, "PBE0": 62.26, "ωB97M-V": 62.6, "Hartree–Fock": 63.88, "MP2": 62.57, "CCSD(T)": 62.64, "ZBL": 64.81, "Kr–C": 61.47, "Molière": 84.26}, {"distance_Å": 1.2, "r²SCAN": 42.25, "LDA": 40.67, "PBE0": 42.09, "ωB97M-V": 42.33, "Hartree–Fock": 43.41, "MP2": 42.34, "CCSD(T)": 42.38, "ZBL": 44.76, "Kr–C": 41.84, "Molière": 56.8}, {"distance_Å": 1.3, "r²SCAN": 29.64, "LDA": 28.28, "PBE0": 29.5, "ωB97M-V": 29.68, "Hartree–Fock": 30.66, "MP2": 29.73, "CCSD(T)": 29.75, "ZBL": 31.41, "Kr–C": 28.79, "Molière": 38.56}, {"distance_Å": 1.4, "r²SCAN": 21.43, "LDA": 20.24, "PBE0": 21.3, "ωB97M-V": 21.44, "Hartree–Fock": 22.36, "MP2": 21.51, "CCSD(T)": 21.53, "ZBL": 22.36, "Kr–C": 19.99, "Molière": 26.34}, {"distance_Å": 1.5, "r²SCAN": 15.78, "LDA": 14.73, "PBE0": 15.67, "ωB97M-V": 15.77, "Hartree–Fock": 16.64, "MP2": 15.86, "CCSD(T)": 15.89, "ZBL": 16.14, "Kr–C": 13.97, "Molière": 18.08}, {"distance_Å": 1.6, "r²SCAN": 11.7, "LDA": 10.77, "PBE0": 11.6, "ωB97M-V": 11.67, "Hartree–Fock": 12.48, "MP2": 11.75, "CCSD(T)": 11.79, "ZBL": 11.79, "Kr–C": 9.822, "Molière": 12.46}, {"distance_Å": 1.8, "r²SCAN": 6.368, "LDA": 5.656, "PBE0": 6.286, "ωB97M-V": 6.324, "Hartree–Fock": 6.949, "MP2": 6.367, "CCSD(T)": 6.419, "ZBL": 6.513, "Kr–C": 4.922, "Molière": 5.993}, {"distance_Å": 2.0, "r²SCAN": 3.357, "LDA": 2.841, "PBE0": 3.309, "ωB97M-V": 3.318, "Hartree–Fock": 3.764, "MP2": 3.341, "CCSD(T)": 3.385, "ZBL": 3.738, "Kr–C": 2.502, "Molière": 2.917}, {"distance_Å": 2.2, "r²SCAN": 1.712, "LDA": 1.352, "PBE0": 1.693, "ωB97M-V": 1.684, "Hartree–Fock": 1.991, "MP2": 1.7, "CCSD(T)": 1.73, "ZBL": 2.215, "Kr–C": 1.286, "Molière": 1.435}, {"distance_Å": 2.4, "r²SCAN": 0.844, "LDA": 0.599, "PBE0": 0.843, "ωB97M-V": 0.825, "Hartree–Fock": 1.036, "MP2": 0.839, "CCSD(T)": 0.859, "ZBL": 1.347, "Kr–C": 0.667, "Molière": 0.711}, {"distance_Å": 2.6, "r²SCAN": 0.399, "LDA": 0.236, "PBE0": 0.408, "ωB97M-V": 0.388, "Hartree–Fock": 0.533, "MP2": 0.4, "CCSD(T)": 0.413, "ZBL": 0.835, "Kr–C": 0.348, "Molière": 0.355}, {"distance_Å": 2.8, "r²SCAN": 0.178, "LDA": 0.071, "PBE0": 0.19, "ωB97M-V": 0.171, "Hartree–Fock": 0.271, "MP2": 0.181, "CCSD(T)": 0.19, "ZBL": 0.527, "Kr–C": 0.183, "Molière": 0.178}, {"distance_Å": 3.0, "r²SCAN": 0.072, "LDA": 0.002, "PBE0": 0.084, "ωB97M-V": 0.068, "Hartree–Fock": 0.137, "MP2": 0.075, "CCSD(T)": 0.082, "ZBL": 0.336, "Kr–C": 0.097, "Molière": 0.09}, {"distance_Å": 3.25, "r²SCAN": 0.017, "LDA": -0.024, "PBE0": 0.026, "ωB97M-V": 0.015, "Hartree–Fock": 0.058, "MP2": 0.019, "CCSD(T)": 0.024, "ZBL": 0.194, "Kr–C": 0.044, "Molière": 0.039}], "closest_approach": {"about": "The turning point of a head-on collision with that energy in the centre-of-mass frame, by interpolating each method's energies.", "values": [{"energy_eV": 1, "distance_Å": {"r²SCAN": 2.353, "LDA": 2.277, "PBE0": 2.352, "ωB97M-V": 2.347, "Hartree–Fock": 2.411, "MP2": 2.351, "CCSD(T)": 2.357, "ZBL": 2.524, "Kr–C": 2.276, "Molière": 2.303}, "formulas'_errors_in_%_of_r²SCAN's_distance": {"ZBL": 7.3, "Kr–C": -3.2, "Molière": -2.1}, "of_the_methods_but_Hartree–Fock": {"spread_in_%_of_r²SCAN's_distance": 3.4, "against_ZBL": "all stop the atoms closer together"}}, {"energy_eV": 3, "distance_Å": {"r²SCAN": 2.034, "LDA": 1.985, "PBE0": 2.03, "ωB97M-V": 2.03, "Hartree–Fock": 2.072, "MP2": 2.033, "CCSD(T)": 2.037, "ZBL": 2.083, "Kr–C": 1.946, "Molière": 1.992}, "formulas'_errors_in_%_of_r²SCAN's_distance": {"ZBL": 2.4, "Kr–C": -4.3, "Molière": -2.1}, "of_the_methods_but_Hartree–Fock": {"spread_in_%_of_r²SCAN's_distance": 2.6, "against_ZBL": "all stop the atoms closer together"}}, {"energy_eV": 10, "distance_Å": {"r²SCAN": 1.652, "LDA": 1.623, "PBE0": 1.649, "ωB97M-V": 1.651, "Hartree–Fock": 1.676, "MP2": 1.653, "CCSD(T)": 1.655, "ZBL": 1.654, "Kr–C": 1.595, "Molière": 1.66}, "formulas'_errors_in_%_of_r²SCAN's_distance": {"ZBL": 0.1, "Kr–C": -3.5, "Molière": 0.5}, "of_the_methods_but_Hartree–Fock": {"spread_in_%_of_r²SCAN's_distance": 1.9, "against_ZBL": "they disagree on the sign"}}, {"energy_eV": 30, "distance_Å": {"r²SCAN": 1.296, "LDA": 1.283, "PBE0": 1.295, "ωB97M-V": 1.297, "Hartree–Fock": 1.307, "MP2": 1.297, "CCSD(T)": 1.298, "ZBL": 1.313, "Kr–C": 1.289, "Molière": 1.366}, "formulas'_errors_in_%_of_r²SCAN's_distance": {"ZBL": 1.3, "Kr–C": -0.6, "Molière": 5.3}, "of_the_methods_but_Hartree–Fock": {"spread_in_%_of_r²SCAN's_distance": 1.1, "against_ZBL": "all stop the atoms closer together"}}, {"energy_eV": 100, "distance_Å": {"r²SCAN": 0.99, "LDA": 0.985, "PBE0": 0.989, "ωB97M-V": 0.991, "Hartree–Fock": 0.995, "MP2": 0.991, "CCSD(T)": 0.991, "ZBL": 0.989, "Kr–C": 0.978, "Molière": 1.057}, "formulas'_errors_in_%_of_r²SCAN's_distance": {"ZBL": -0.2, "Kr–C": -1.2, "Molière": 6.8}, "of_the_methods_but_Hartree–Fock": {"spread_in_%_of_r²SCAN's_distance": 0.6, "against_ZBL": "they disagree on the sign"}}, {"energy_eV": 300, "distance_Å": {"r²SCAN": 0.753, "LDA": 0.75, "PBE0": 0.753, "ωB97M-V": 0.753, "Hartree–Fock": 0.757, "MP2": 0.754, "CCSD(T)": 0.754, "ZBL": 0.734, "Kr–C": 0.728, "Molière": 0.793}, "formulas'_errors_in_%_of_r²SCAN's_distance": {"ZBL": -2.6, "Kr–C": -3.3, "Molière": 5.4}, "of_the_methods_but_Hartree–Fock": {"spread_in_%_of_r²SCAN's_distance": 0.6, "against_ZBL": "all stop the atoms farther apart"}}, {"energy_eV": 1000, "distance_Å": {"r²SCAN": 0.508, "LDA": 0.507, "PBE0": 0.508, "ωB97M-V": 0.509, "Hartree–Fock": 0.509, "MP2": 0.509, "CCSD(T)": 0.509, "ZBL": 0.502, "Kr–C": 0.4997, "Molière": 0.534}, "formulas'_errors_in_%_of_r²SCAN's_distance": {"ZBL": -1.4, "Kr–C": -1.7, "Molière": 5.0}, "of_the_methods_but_Hartree–Fock": {"spread_in_%_of_r²SCAN's_distance": 0.3, "against_ZBL": "all stop the atoms farther apart"}}, {"energy_eV": 3000, "distance_Å": {"r²SCAN": 0.3376, "LDA": 0.337, "PBE0": 0.3375, "ωB97M-V": 0.3377, "Hartree–Fock": 0.3382, "MP2": 0.3378, "CCSD(T)": 0.3379, "ZBL": 0.3347, "Kr–C": 0.333, "Molière": 0.3404}, "formulas'_errors_in_%_of_r²SCAN's_distance": {"ZBL": -0.9, "Kr–C": -1.4, "Molière": 0.8}, "of_the_methods_but_Hartree–Fock": {"spread_in_%_of_r²SCAN's_distance": 0.3, "against_ZBL": "all stop the atoms farther apart"}}]}, "momentum_transfer_cross_section": {"about": "The classical scattering integral of 1 − cos θ over the impact area, at that energy in the centre-of-mass frame, by our own quadrature. A calculated curve counts only where it's positive, so the pair's attraction is left out. The nuclear stopping is the energy that the moving atom loses to one at rest, integrated over the impact area, and so is that area times half its loss in a head-on collision. It's for the elements' mean masses, and leaves out electronic stopping.", "values": [{"energy_eV": 100, "area_Å²": {"r²SCAN": 3.61, "LDA": 3.57, "PBE0": 3.61, "ωB97M-V": 3.62, "Hartree–Fock": 3.65, "MP2": 3.62, "CCSD(T)": 3.62, "ZBL": 3.66, "Kr–C": 3.58, "Molière": 4.13}, "formulas'_errors_in_%_of_r²SCAN's_area": {"ZBL": 1.4, "Kr–C": -0.8, "Molière": 14.3}, "nuclear_stopping": {"Ne on Xe": {"energy_in_the_laboratory_eV": 115, "eV_Å²": {"r²SCAN": 96.3, "ZBL": 97.6}}, "Xe on Ne": {"energy_in_the_laboratory_eV": 751, "eV_Å²": {"r²SCAN": 627.0, "ZBL": 635.0}}}}, {"energy_eV": 300, "area_Å²": {"r²SCAN": 2.16, "LDA": 2.14, "PBE0": 2.16, "ωB97M-V": 2.16, "Hartree–Fock": 2.18, "MP2": 2.16, "CCSD(T)": 2.16, "ZBL": 2.09, "Kr–C": 2.06, "Molière": 2.43}, "formulas'_errors_in_%_of_r²SCAN's_area": {"ZBL": -3.3, "Kr–C": -4.8, "Molière": 12.7}, "nuclear_stopping": {"Ne on Xe": {"energy_in_the_laboratory_eV": 346, "eV_Å²": {"r²SCAN": 173.0, "ZBL": 167.0}}, "Xe on Ne": {"energy_in_the_laboratory_eV": 2252, "eV_Å²": {"r²SCAN": 1120.0, "ZBL": 1090.0}}}}, {"energy_eV": 1000, "area_Å²": {"r²SCAN": 1.06, "LDA": 1.06, "PBE0": 1.06, "ωB97M-V": 1.06, "Hartree–Fock": 1.07, "MP2": 1.07, "CCSD(T)": 1.07, "ZBL": 1.02, "Kr–C": 1.01, "Molière": 1.19}, "formulas'_errors_in_%_of_r²SCAN's_area": {"ZBL": -3.9, "Kr–C": -4.8, "Molière": 11.5}, "nuclear_stopping": {"Ne on Xe": {"energy_in_the_laboratory_eV": 1154, "eV_Å²": {"r²SCAN": 283.0, "ZBL": 272.0}}, "Xe on Ne": {"energy_in_the_laboratory_eV": 7506, "eV_Å²": {"r²SCAN": 1840.0, "ZBL": 1770.0}}}}, {"energy_eV": 3000, "area_Å²": {"r²SCAN": 0.494, "LDA": 0.492, "PBE0": 0.494, "ωB97M-V": 0.494, "Hartree–Fock": 0.496, "MP2": 0.495, "CCSD(T)": 0.495, "ZBL": 0.48, "Kr–C": 0.477, "Molière": 0.523}, "formulas'_errors_in_%_of_r²SCAN's_area": {"ZBL": -2.8, "Kr–C": -3.5, "Molière": 5.8}, "nuclear_stopping": {"Ne on Xe": {"energy_in_the_laboratory_eV": 3461, "eV_Å²": {"r²SCAN": 395.0, "ZBL": 384.0}}, "Xe on Ne": {"energy_in_the_laboratory_eV": 22519, "eV_Å²": {"r²SCAN": 2570.0, "ZBL": 2500.0}}}}]}, "electronic_states": {"about": "In r²SCAN. The screening is the energy as a share of the bare nuclei's repulsion. The spin is the excess of electrons with one spin over those with the other, or 2S. Where S² is well over S(S + 1), the determinant mixes several spin states, and its spin needn't be the true ground state's. Other methods' spins are given where their lowest configuration's differs. A dipole is positive if the second atom's end is. The next configuration's energy is over the lowest's, and is given only where one that was run lies within 1 eV. It has to differ in its numbers of σ, π, δ or φ electrons, or of doubly filled orbitals.", "values": [{"distance_Å": 0.2, "screening": 0.248, "electrons": "25 σ, 28 π, 11 δ", "spin": 2, "S²": 2.0, "highest_filled_level_eV": -2.79, "dipole_D": 3.6, "spin_in_other_methods": {"LDA": 0, "MP2": 0}, "next_configuration_eV": 0.3, "starts_tried": 17}, {"distance_Å": 0.25, "screening": 0.191, "electrons": "25 σ, 28 π, 11 δ", "spin": 2, "S²": 2.0, "highest_filled_level_eV": -3.31, "dipole_D": 2.38, "next_configuration_eV": 0.81, "starts_tried": 18}, {"distance_Å": 0.3, "screening": 0.152, "electrons": "26 σ, 28 π, 10 δ", "spin": 2, "S²": 2.01, "highest_filled_level_eV": -4.21, "dipole_D": 2.68, "starts_tried": 19}, {"distance_Å": 0.35, "screening": 0.124, "electrons": "26 σ, 28 π, 10 δ", "spin": 2, "S²": 2.0, "highest_filled_level_eV": -1.4, "dipole_D": 1.25, "starts_tried": 20}, {"distance_Å": 0.4, "screening": 0.101, "electrons": "26 σ, 29 π, 9 δ", "spin": 2, "S²": 2.0, "highest_filled_level_eV": -1.76, "dipole_D": -1.32, "next_configuration_eV": 0.16, "starts_tried": 21}, {"distance_Å": 0.45, "screening": 0.0822, "electrons": "26 σ, 29 π, 9 δ", "spin": 2, "S²": 2.0, "highest_filled_level_eV": -1.97, "dipole_D": -1.04, "next_configuration_eV": 0.66, "starts_tried": 19}, {"distance_Å": 0.5, "screening": 0.0675, "electrons": "27 σ, 29 π, 8 δ", "spin": 2, "S²": 2.02, "highest_filled_level_eV": -3.01, "dipole_D": -0.14, "next_configuration_eV": 0.3, "starts_tried": 16}, {"distance_Å": 0.6, "screening": 0.0473, "electrons": "28 σ, 28 π, 8 δ", "spin": 0, "S²": 0.0, "highest_filled_level_eV": -3.36, "dipole_D": 4.11, "spin_in_other_methods": {"Hartree–Fock": 2}, "next_configuration_eV": 0.21, "starts_tried": 14}, {"distance_Å": 0.7, "screening": 0.0345, "electrons": "28 σ, 28 π, 8 δ", "spin": 0, "S²": 0.0, "highest_filled_level_eV": -3.67, "dipole_D": 4.67, "starts_tried": 13}, {"distance_Å": 0.8, "screening": 0.0248, "electrons": "28 σ, 28 π, 8 δ", "spin": 0, "S²": 0.0, "highest_filled_level_eV": -3.98, "dipole_D": 2.24, "starts_tried": 7}, {"distance_Å": 0.9, "screening": 0.0175, "electrons": "28 σ, 28 π, 8 δ", "spin": 0, "S²": 0.0, "highest_filled_level_eV": -4.07, "dipole_D": 0.3, "starts_tried": 6}, {"distance_Å": 1.0, "screening": 0.0123, "electrons": "28 σ, 28 π, 8 δ", "spin": 0, "S²": 0.0, "highest_filled_level_eV": -4.11, "dipole_D": -0.82, "starts_tried": 6}, {"distance_Å": 1.1, "screening": 0.00884, "electrons": "28 σ, 28 π, 8 δ", "spin": 0, "S²": 0.0, "highest_filled_level_eV": -4.1, "dipole_D": -1.45, "starts_tried": 5}, {"distance_Å": 1.2, "screening": 0.00652, "electrons": "28 σ, 28 π, 8 δ", "spin": 0, "S²": 0.0, "highest_filled_level_eV": -4.1, "dipole_D": -1.9, "starts_tried": 5}, {"distance_Å": 1.3, "screening": 0.00496, "electrons": "28 σ, 28 π, 8 δ", "spin": 0, "S²": 0.0, "highest_filled_level_eV": -4.12, "dipole_D": -2.31, "starts_tried": 5}, {"distance_Å": 1.4, "screening": 0.00386, "electrons": "28 σ, 28 π, 8 δ", "spin": 0, "S²": 0.0, "highest_filled_level_eV": -4.21, "dipole_D": -2.68, "starts_tried": 5}, {"distance_Å": 1.5, "screening": 0.00304, "electrons": "28 σ, 28 π, 8 δ", "spin": 0, "S²": 0.0, "highest_filled_level_eV": -4.42, "dipole_D": -2.88, "starts_tried": 5}, {"distance_Å": 1.6, "screening": 0.00241, "electrons": "28 σ, 28 π, 8 δ", "spin": 0, "S²": 0.0, "highest_filled_level_eV": -4.77, "dipole_D": -2.84, "starts_tried": 5}, {"distance_Å": 1.8, "screening": 0.00147, "electrons": "28 σ, 28 π, 8 δ", "spin": 0, "S²": 0.0, "highest_filled_level_eV": -5.73, "dipole_D": -2.26, "starts_tried": 5}, {"distance_Å": 2.0, "screening": 0.000863, "electrons": "28 σ, 28 π, 8 δ", "spin": 0, "S²": 0.0, "highest_filled_level_eV": -6.68, "dipole_D": -1.56, "starts_tried": 5}, {"distance_Å": 2.2, "screening": 0.000484, "electrons": "28 σ, 28 π, 8 δ", "spin": 0, "S²": 0.0, "highest_filled_level_eV": -7.4, "dipole_D": -1.01, "starts_tried": 5}, {"distance_Å": 2.4, "screening": 0.00026, "electrons": "28 σ, 28 π, 8 δ", "spin": 0, "S²": 0.0, "highest_filled_level_eV": -7.89, "dipole_D": -0.64, "starts_tried": 5}, {"distance_Å": 2.6, "screening": 0.000134, "electrons": "28 σ, 28 π, 8 δ", "spin": 0, "S²": 0.0, "highest_filled_level_eV": -8.19, "dipole_D": -0.4, "starts_tried": 5}, {"distance_Å": 2.8, "screening": 6.43e-05, "electrons": "28 σ, 28 π, 8 δ", "spin": 0, "S²": 0.0, "highest_filled_level_eV": -8.37, "dipole_D": -0.24, "starts_tried": 5}, {"distance_Å": 3.0, "screening": 2.8e-05, "electrons": "28 σ, 28 π, 8 δ", "spin": 0, "S²": 0.0, "highest_filled_level_eV": -8.47, "dipole_D": -0.14, "starts_tried": 5}, {"distance_Å": 3.25, "screening": 7.13e-06, "electrons": "28 σ, 28 π, 8 δ", "spin": 0, "S²": 0.0, "highest_filled_level_eV": -8.53, "dipole_D": -0.06, "starts_tried": 5}]}, "convergence_with_the_basis": [{"distance_Å": 0.35, "r²SCAN_eV": {"double_zeta": 2788.4, "triple_zeta": 2752.0, "quadruple_zeta": 2745.8}, "triple_over_quadruple_in_%": 0.2}, {"distance_Å": 0.8, "r²SCAN_eV": {"double_zeta": 244.1, "triple_zeta": 241.4, "quadruple_zeta": 241.1}, "triple_over_quadruple_in_%": 0.1}, {"distance_Å": 1.3, "r²SCAN_eV": {"double_zeta": 30.14, "triple_zeta": 29.64, "quadruple_zeta": 29.55}, "triple_over_quadruple_in_%": 0.3}, {"distance_Å": 2.0, "r²SCAN_eV": {"double_zeta": 3.37, "triple_zeta": 3.357, "quadruple_zeta": 3.348}, "triple_over_quadruple_in_%": 0.3}], "against_VASP": {"about": "How close VASP's PAW files can come. These are other runs than those above: r²SCAN without spin and with Fermi smearing of 0.3 eV, for the pair and its atoms, so that both codes treat spin and occupations alike. The values are free energies. VASP had its PBE-made files, a cubic box of 11 Å and the stated cutoff. Its error is against PySCF with all electrons, and includes those of its frozen cores, its overlapping spheres, its cutoff and its box, and that of PySCF's basis. The box's reached 3.5% in tests with Cs, at 3 eV. VASP's error is given as a percentage only where the all-electron repulsion is over 3 eV. A null is a run that didn't converge or finish, as VASP's may not where its spheres overlap far.", "values": [{"distance_Å": 0.8, "all_electrons_eV": 241.4, "VASP_eV": {"Ne and Xe at 400 eV": 336.8, "Ne_GW and Xe_sv_GW at 900 eV": 282.7}, "error_in_%": {"Ne and Xe at 400 eV": 39.5, "Ne_GW and Xe_sv_GW at 900 eV": 17.1}}, {"distance_Å": 0.9, "all_electrons_eV": 151.0, "VASP_eV": {"Ne and Xe at 400 eV": 218.2, "Ne_GW and Xe_sv_GW at 900 eV": 167.7}, "error_in_%": {"Ne and Xe at 400 eV": 44.6, "Ne_GW and Xe_sv_GW at 900 eV": 11.1}}, {"distance_Å": 1.0, "all_electrons_eV": 95.71, "VASP_eV": {"Ne and Xe at 400 eV": 138.9, "Ne_GW and Xe_sv_GW at 900 eV": 104.0}, "error_in_%": {"Ne and Xe at 400 eV": 45.2, "Ne_GW and Xe_sv_GW at 900 eV": 8.7}}, {"distance_Å": 1.1, "all_electrons_eV": 62.46, "VASP_eV": {"Ne and Xe at 400 eV": 88.25, "Ne_GW and Xe_sv_GW at 900 eV": 66.95}, "error_in_%": {"Ne and Xe at 400 eV": 41.3, "Ne_GW and Xe_sv_GW at 900 eV": 7.2}}, {"distance_Å": 1.2, "all_electrons_eV": 42.24, "VASP_eV": {"Ne and Xe at 400 eV": 56.98, "Ne_GW and Xe_sv_GW at 900 eV": 44.37}, "error_in_%": {"Ne and Xe at 400 eV": 34.9, "Ne_GW and Xe_sv_GW at 900 eV": 5.0}}, {"distance_Å": 1.3, "all_electrons_eV": 29.64, "VASP_eV": {"Ne and Xe at 400 eV": 37.91, "Ne_GW and Xe_sv_GW at 900 eV": 30.48}, "error_in_%": {"Ne and Xe at 400 eV": 27.9, "Ne_GW and Xe_sv_GW at 900 eV": 2.8}}, {"distance_Å": 1.4, "all_electrons_eV": 21.43, "VASP_eV": {"Ne and Xe at 400 eV": 26.05, "Ne_GW and Xe_sv_GW at 900 eV": 21.73}, "error_in_%": {"Ne and Xe at 400 eV": 21.6, "Ne_GW and Xe_sv_GW at 900 eV": 1.4}}, {"distance_Å": 1.5, "all_electrons_eV": 15.78, "VASP_eV": {"Ne and Xe at 400 eV": 18.35, "Ne_GW and Xe_sv_GW at 900 eV": 15.9}, "error_in_%": {"Ne and Xe at 400 eV": 16.3, "Ne_GW and Xe_sv_GW at 900 eV": 0.7}}, {"distance_Å": 1.6, "all_electrons_eV": 11.7, "VASP_eV": {"Ne and Xe at 400 eV": 13.11, "Ne_GW and Xe_sv_GW at 900 eV": 11.75}, "error_in_%": {"Ne and Xe at 400 eV": 12.1, "Ne_GW and Xe_sv_GW at 900 eV": 0.4}}, {"distance_Å": 1.8, "all_electrons_eV": 6.368, "VASP_eV": {"Ne and Xe at 400 eV": 6.782, "Ne_GW and Xe_sv_GW at 900 eV": 6.382}, "error_in_%": {"Ne and Xe at 400 eV": 6.5, "Ne_GW and Xe_sv_GW at 900 eV": 0.2}}, {"distance_Å": 2.0, "all_electrons_eV": 3.357, "VASP_eV": {"Ne and Xe at 400 eV": 3.482, "Ne_GW and Xe_sv_GW at 900 eV": 3.362}, "error_in_%": {"Ne and Xe at 400 eV": 3.7, "Ne_GW and Xe_sv_GW at 900 eV": 0.2}}]}, "notes_on_the_results": {"doubts": ["At 0.45 Å a coupled-cluster amplitude is over 0.25, so one determinant describes the pair poorly, and MP2 and CCSD(T) are less sure there."]}, "run_times": ["a free atom's levels in PySCF, in r²SCAN and then Hartree–Fock, to choose its frozen core, 2 runs (1 atoms): 2 to 4 s each on 16 vCPUs (AMD EPYC).", "all-electron runs of a free atom in PySCF: a search of its configurations in r²SCAN, and then LDA, PBE0, ωB97M-V, Hartree–Fock, MP2 and CCSD(T), 2 runs (1 atoms): 15 to 53 s each on 16 vCPUs (AMD EPYC).", "all-electron runs of the pair at each distance in PySCF: a search of its configurations in r²SCAN, and then LDA, PBE0, ωB97M-V, Hartree–Fock, MP2 and CCSD(T) (2 atoms): 2,634 s on 32 vCPUs (AMD EPYC).", "a search of the pair's configurations, in all-electron Hartree–Fock in PySCF (2 atoms): 254 s on 16 vCPUs (AMD EPYC).", "all-electron r²SCAN single points without spin in PySCF, of the pair and its atoms (2 atoms): 57 s on 16 vCPUs (Intel Xeon)."]}